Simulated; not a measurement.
{"formula": "RbVO2(SO4)", "space_group": "P2_12_12_1", "property": "large polarons", "method": {"name": "r²SCAN, by Fröhlich's model and Feynman's solution of it, from the band masses, the Born charges and the vibrations at Γ", "program": "dft", "known_error": "In our tests on six simple semiconductors and halides, the electrons' coupling lay within 20% of the value that follows from measurements in five (listed by Devreese, arXiv:cond-mat/0004497) and was half of it in CuCl (whose measured phonon we took from memory), and holes, edges of d or f bands and compounds of Pb, Bi or Po weren't tested."}, "notes": ["Masses are in electron masses, at the polar phonons' energy from each band edge, and α is the Fröhlich coupling. The model leaves out short-range forces, which can trap a carrier whatever its α.", "Here k is in the reciprocal vectors of the cell that is given.", "The remaining notes are on the crystal's structure and ground state.", "The gap in r²SCAN is typically 20 to 30% too narrow, by our tests."], "values": {"electron_frohlich_coupling": 11.1, "electron_polaron_binding_meV": null, "electron_polaron_mass_m_e": null, "hole_frohlich_coupling": null, "hole_polaron_binding_meV": null, "hole_polaron_mass_m_e": null, "mean_longitudinal_polar_phonon_meV": 49}, "structure": {"cell": {"a": 5.52, "b": 8.927, "c": 10.956}, "sites": [["Rb", "4a", -0.0065, 0.1887, 0.3481], ["V", "4a", 0.0391, 0.1517, 0.9433], ["S", "4a", 0.0193, 0.5487, 0.7849], ["O", "4a", 0.047, 0.3891, 0.8029], ["O", "4a", 0.0335, 0.6387, 0.894], ["O", "4a", 0.0401, 0.9996, 0.0181], ["O", "4a", 0.1763, 0.7625, 0.4836], ["O", "4a", 0.2024, 0.6028, 0.6893], ["O", "4a", 0.2107, 0.0823, 0.7872]], "relaxed_in": "r²SCAN", "starting_structure": "a calculated one from the Materials Project"}, "ground_state": {"method": "r²SCAN", "program": "dft", "energy_above_hull_meV_per_atom": 0, "magnetic_order": "none"}, "notes_on_the_results": {"notes": ["ε∞ is 3.11 and ε₀ is 9.21, and 1/ε∞ − 1/ε₀, as a mean over directions, is 0.210. The longitudinal polar modes that screen most lie between 11 and 131 meV. One mean stands for them only roughly.", "Electrons, at the zone-boundary point k = (0, 0.5, 0.5): the conductivity mass is 1.5, and α uses ⟨√m⟩² = 6.5, over 2 bands. Summed over the polar modes, α is 11.13, and with a mean phonon of 41 meV the length √(ħ/2mω) is 3.8 Å. The polaron is bound by 658 meV, and its mass is 2100. With the band's anisotropy, the coupling adds to the polaron's mass, to first order, as α = 23.63 would in a round band. The bands' mixing, which is left out, would make the polaron heavier. By direction and band, the masses run from about 0.51 to 300 or more, so one mass stands for them only roughly. The polaron's binding and mass count as no value, since so strongly coupled a carrier may well trap itself and hop, which a large polaron's model doesn't describe. Many carriers would lie further from the edge than the band was followed, so the conductivity mass and the polaron's mass are rough.", "Holes, at Γ: the conductivity mass is 18, and α uses ⟨√m⟩² = 8.9, over 2 bands. Summed over the polar modes, α is 11.57, and with a mean phonon of 50 meV the length √(ħ/2mω) is 2.9 Å. The polaron is bound by 856 meV, and its mass is 4700. With the band's anisotropy, the coupling adds to the polaron's mass, to first order, as α = 12.93 would in a round band. The bands' mixing, which is left out, would make the polaron heavier. By direction and band, the masses run from about 4.5 to 25 or more, so one mass stands for them only roughly. The polaron's binding and mass are unsure, since so strongly coupled a carrier may well trap itself and hop, which a large polaron's model doesn't describe. Many carriers would lie further from the edge than the band was followed, so the conductivity mass and the polaron's mass are rough. None of these numbers for the holes counts as a value, since in some directions their band turns back short of the energy at which its mass is fitted, so that the fitted masses jump from one direction to the next, and since in r²SCAN another valley at a point near k = (0.43, 0.36, 0), or a flat stretch of the band, lies within 0.05 eV of their edge, and the model leaves that out.", "Each band within 0.12 eV of an edge is calculated out to 0.4 Å⁻¹ from it, and interpolated smoothly between the calculated directions. The conductivity mass is from the carriers' mean squared speed in those bands, by Boltzmann's weights. Their kT is set to two fifths of the phonons' energy, so that a parabolic band's current would be carried at that energy.", "For the coupling and the range of masses, a band is taken as a parabola in each direction, which understates α and the polaron's mass where it flattens further out. Where it doesn't reach the phonons' energy, the parabola is fitted where it comes nearest to that, and is rough. In the coupling, a split-off band counts by its Boltzmann factor at 300 K, or is left out if it's over 0.04 eV away and flat in some direction. A polaron's mass is the conductivity mass times the factor that Feynman's whole solution gives for the ellipsoid that best fits its band."]}, "run_times": {"this_property": ["r²SCAN DFPT Γ-point phonons, permittivity and Born charges with their ground state (36 atoms, 45 k-points, further k-points of its own for the field's response): 6.4 min on 16 vCPUs (Intel Xeon).", "r²SCAN single point with band energies, 5 runs (36 atoms, 24 k-points): from 7 s (bands at 10 k-points) to 57 s (bands at 56 k-points) on 16 vCPUs, summing to 2.1 min.", "r²SCAN single point with band energies (36 atoms, 24 k-points, bands at 169 k-points): 2.1 min on 16 vCPUs (Intel Xeon).", "Together these used 2.8 vCPU-hours."]}}